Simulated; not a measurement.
{"formula": "K2Ni2USe4", "space_group": "P-1", "property": "magnetic ground state among collinear orders", "method": {"name": "r²SCAN", "program": "dft", "known_error": "On compounds of Ce, Yb and the actinides in our tests, it told rightly whether a magnet has a net moment or is an antiferromagnet in 29 of 41, and gave moments to 30 of 43 that have no magnetic order. Its competing phases and elements may have used any of our builds. Put on one zero, their energies agreed within 0.13 meV per atom in nine of ten, but about one magnetic run in fifty ended in another state."}, "notes": ["The moments are spins alone, and a site's is that within a sphere whose radius is about 0.4 of its atom's shortest bond.", "A label such as Se1 counts that element's sites, in the structure's order.", "The values with spin–orbit coupling rest on a further run, with no atom moved and the spins started along c. All the others leave it out. A small change in an actinide's spin doesn't show that the coupling matters little.", "The polarisation is averaged over about 0.1 eV, and is negative since it favours the spin of the negative moments.", "A partly filled 5f shell has several states in r²SCAN, and a calculation can end in one that is up to 0.1 eV per atom above the lowest, with another gap and another ranking of the magnetic orders. In our tests, r²SCAN's volumes for metals with moments on uranium ran from 4% too small to 7% too large. An order of the 5f electrons can distort a crystal far more here than it really does: in our tests it strained a cubic one by 3.5%.", "The moments on uranium are the spins alone, without the orbital moment, which opposes the spin and is usually as large or larger. The real moments on uranium, and their order, may be quite different, and in many such metals they vanish.", "The fillings of the 5f orbitals in these states weren't compared, so some of the difference between them may not be a coupling of the spins.", "r²SCAN can give a metal moments that are too large, or that the real one lacks, and can choose the wrong order."], "caution": "Some of these results are doubtful; see the notes after them.", "values": {"magnetic_order": "ferrimagnetic", "kind_of_order_is_decided_in_this_method": true, "net_moment_μB_per_formula_unit": 0.0, "site_moments_μB": {"Ni": 0.96, "U": -2.09, "Se1": 0.1, "Se2": 0.07}, "spin_polarisation_at_fermi_level_percent": -100, "whole_band_gap_of_the_insulating_spin_eV": 1.65, "with_spin_orbit": {"sizes_of_spin_moments_μB": {"Ni": 0.93, "U": 1.91}, "net_spin_moment_μB_per_formula_unit": 0.1}, "without_it_on_the_same_k_points": {"sizes_of_spin_moments_μB": {"Ni": 0.96, "U": 2.09}, "net_spin_moment_μB_per_formula_unit": 0.0}, "list_of_orders_from_another_structure_or_filling": [{"order": "spins opposed in none of the Ni–Ni pairs at 2.65 Å, half of the Ni–U pairs at 3.44 Å, half at 4.53 Å and half at 7.64 Å", "energy_meV_per_magnetic_atom": -27}, {"order": "spins opposed in half of the Ni–Ni pairs at 2.65 Å, half of the Ni–U pairs at 3.44 Å, all at 4.53 Å and half at 7.64 Å", "energy_meV_per_magnetic_atom": -17.9}, {"order": "the ground state's order (spins opposed in none of the Ni–Ni pairs at 2.65 Å, all of the Ni–U pairs at 3.44 Å, all at 4.53 Å and all at 7.64 Å)", "energy_meV_per_magnetic_atom": -11.8}, {"order": "parallel spins (0.7 μB on Ni)", "energy_meV_per_magnetic_atom": 0}, {"order": "spins opposed in all of the Ni–Ni pairs at 2.65 Å, none of the Ni–U pairs at 3.44 Å, all at 4.53 Å and all at 7.64 Å (0.4 μB on Ni)", "energy_meV_per_magnetic_atom": 27}]}, "structure": {"cell": {"a": 4.021, "b": 7.655, "c": 7.924, "alpha": 109.25, "beta": 90.57, "gamma": 104.93}, "sites": [["K", "2i", 0.1377, 0.2675, 0.5592], ["Ni", "2i", 0.3442, 0.6207, 0.0079], ["U", "1a", 0, 0, 0], ["Se", "2i", 0.1832, 0.4037, 0.179], ["Se", "2i", 0.4761, 0.9467, 0.2332]], "relaxed_in": "r²SCAN", "starting_structure": "a calculated one from the Alexandria database"}, "ground_state": {"method": "r²SCAN", "program": "dft", "energy_above_hull_meV_per_atom": 43}, "notes_on_the_results": {"notes": ["By their coarse meshes of k-points, the list's energies can be several meV off.", "The runs in the list of orders had another structure, spin state or filling of the orbitals than the ground state, so their energies don't measure the coupling of its spins.", "The crystal's relaxation began in space group C2/m with 9 atoms in the primitive cell, and didn't keep that symmetry.", "Spins are parallel out to 2.88 Å, and opposed in all of the Ni–U pairs at 3.40 Å and in all at 3.54 Å.", "This is the lowest state found from 13 collinear starts. The list's distances and energies, per Ni or U atom, are from rougher runs with fewer k-points, on the structure to which parallel spins first relaxed. With the two compared states relaxed and with the full k-points, this state lies 38 meV per Ni or U atom below parallel spins. The order that is lowest in the list was relaxed too, and ended clearly higher. The list leaves out further states, from −11.7 up.", "This order ends lower than in the list, after a relaxation that strains the crystal by up to 1.0% and shifts atoms by up to 0.14 Å.", "Parallel spins gain 22 meV per Ni or U atom by a distortion that changes the crystal's symmetry, to which an opposed order led, and the comparison allows for that. Much of that gain may come from another filling of the f orbitals, and not from the atoms' moves.", "It is a half-metal, with its gap in the spin of the positive moments. DFT can miss strong correlation in the 5f bands of uranium, so the real states at the Fermi level may be quite different."]}}